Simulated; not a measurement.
{"material": "amorphous SiO₂/largely crystalline HfO₂ with an oxide layer of 50% Gd and 50% Yb", "family": "dipole layers between amorphous silica and largely crystalline hafnia", "design": {"dopant": "Gd", "codopant": "Yb", "share": 50}, "added_cations_1e14_per_cm2": {"Gd": 3.63, "Yb": 3.63}, "method": "Learned potentials made this structure. NEP89 quenched the two films, and PET-MAD relaxed them, and then, with every mass set to 25 u, melted the middle of the stack at 5000 K, held it at 3200 K for 4.5 ps, cooled it to 1400 K in 9 ps and then to 100 K, and relaxed it. r²SCAN in VASP at 420 eV (PAW, Γ point, dipole correction) then relaxed it for up to 12 steps, towards 0.12 eV/Å. Atoms tagged 0 stayed where the potentials put them, and those tagged 2 moved as one body. A threshold shift is the vacuum step of a blank, which is the same stack with a layer of HfO₂, less this stack's. The learned potential is poor for open 4f shells, so it melted Y in place of Gd, and only the DFT relaxation tells the two apart. There Gd is trivalent, with its 4f electrons held in the core, so their levels are left out of the gap. The learned potential is poor for open 4f shells, so it melted Lu in place of Yb, and only the DFT relaxation tells the two apart. There Yb is trivalent, with its 4f electrons held in the core, so their levels are left out of the gap. Our DFT code has no PAW file of Eu, Gd or Yb with 4f in the core, so VASP calculated these cells. The undoped ones are our DFT code's.", "check_against_measurements": "This method missed its check: for six elements, differences between mean shifts were 0.32 V off, where 0.25 was allowed and predicting no change gives 0.44. That supports a large change's direction, and not its size. The other quantities are unchecked. Measured with Gd alone, in other stacks: about −0.35 V from a cap of unknown dose, though +0.11 V without the gate's silicon overlayer (Caraveo-Frescas et al., Applied Physics Letters, 2012). No measured shift was compared for Yb.", "limits": "There is no silicon channel, gate metal or fixed charge, and the layer was put at the interface by hand. The potentials have no explicit long-range electrostatics. PET-MAD's energies favour large dipoles more than r²SCAN's do, so it probably exaggerates differences between layers. The slab's free faces can set its gap. The melt's height is fixed by an assumed volume for each oxide, which the added thickness mostly repeats.", "note": "This is one small glass. Its step scatters from glass to glass by 0.6 to 1.2 V, depending on the layer, so only the mean of many is a prediction. A state's shares are of its weight inside VASP's PAW spheres, and another division would give other shares.", "zero_of_the_shifts": "The blank only adds HfO₂ to HfO₂, which should shift nothing, yet its vacuum step lies 0.26 ± 0.05 V from that of the stack with no layer, for an unknown cause. So the zero of these shifts is unsure by about that much, and those from the blank were mostly more negative than the measured ones.", "threshold_shift_of_all_cells_V": {"mean": -0.424, "standard_error": 0.083, "cells": 128, "mean_from_the_stack_with_no_layer": -0.159}, "r2SCAN": {"vacuum_step_hafnia_less_silica_eV": 0.526, "slab_gap_eV": 3.311, "highest_filled_state_shares": {"Si": 0.0, "O": 0.92, "Hf": 0.08, "Yb": 0.01, "Gd": 0.0}, "lowest_empty_state_shares": {"Si": 0.37, "O": 0.55, "Hf": 0.0, "Yb": 0.03, "Gd": 0.04}, "threshold_shift_V": -2.321, "largest_force_left_eV_per_angstrom": 0.178, "dopants": {"Gd": {"effective_coordination_number": 5.04, "oxygen_bond_angstrom": 2.301, "share_of_its_oxygens_on_Si": 0.53, "share_of_its_oxygens_on_Hf": 0.53}, "Yb": {"effective_coordination_number": 5.47, "oxygen_bond_angstrom": 2.203, "share_of_its_oxygens_on_Si": 0.43, "share_of_its_oxygens_on_Hf": 0.67}}, "Si_O_Si_bridges": 41, "oxygens_on_one_Si": 14, "O_O_bonds": 0}, "structure_from_the_learned_potentials": {"cell_angstrom": [10.5, 10.5, 29.0], "elements": "Si O O Si O O Si O O O O O O O O O O O Si Si O Si O O O O Si Si O O Si O O Si Si O Si O Si Si O O O O Si Si O O O O O O O Si Si O O O Si Si Si O O Si O O O Si O O O Si O O O O Hf O O O O Hf O O O O Hf O O O O O O Hf O Hf O O Hf O O O O Hf Hf Hf Hf Hf O Hf Hf Hf Hf O Hf Hf Hf O Hf O O O O Hf O Hf O O O O O O O O O O Hf O O Hf O Hf O O Yb O O O O Yb Gd O Gd O O Yb O Gd O O Yb O O Gd", "tags": "00100110100011011001000010011011101100100111100001101101110010010111010111121121111211222212122221221222112121112122112211122111221212221122211211111111111111111111", "positions_angstrom": [[9.808, 4.388, 6.218], [6.827, 3.411, 8.012], [9.68, 6.708, 12.467], [0.954, 9.727, 6.666], [6.502, 7.398, 5.67], [4.985, 6.79, 10.032], [2.963, 4.508, 9.413], [2.878, 5.903, 8.574], [8.567, 7.432, 10.029], [0.759, 0.532, 5.68], [5.803, 4.938, 6.222], [9.678, 7.114, 7.674], [6.108, 9.556, 14.301], [3.762, 1.435, 12.013], [9.866, 4.404, 7.833], [2.971, 8.29, 9.494], [5.137, 5.976, 12.701], [4.779, 7.23, 7.507], [6.358, 0.833, 6.654], [8.418, 2.057, 10.468], [8.28, 4.0, 5.824], [10.03, 7.358, 6.11], [0.396, 3.266, 5.726], [7.738, 0.859, 7.552], [6.026, 4.522, 10.615], [0.888, 8.255, 5.984], [6.811, 3.658, 6.416], [9.89, 6.948, 10.91], [2.055, 9.976, 11.3], [4.859, 0.7, 7.37], [10.436, 4.26, 9.319], [2.608, 7.374, 12.028], [4.831, 3.424, 13.403], [3.263, 0.778, 7.804], [5.891, 3.463, 9.339], [3.436, 4.864, 10.962], [3.914, 7.117, 8.85], [10.159, 9.804, 7.688], [3.807, 2.217, 13.494], [6.037, 6.415, 6.865], [4.265, 3.652, 8.831], [9.838, 5.296, 15.366], [6.759, 2.276, 10.201], [1.52, 3.783, 9.324], [7.263, 0.015, 13.654], [0.844, 1.93, 6.53], [7.196, 6.24, 8.024], [6.655, 10.052, 5.673], [10.175, 5.834, 5.544], [1.27, 1.916, 11.442], [10.463, 5.623, 10.171], [2.39, 1.992, 7.093], [0.454, 8.201, 10.666], [2.591, 0.984, 10.99], [7.415, 8.677, 6.067], [9.01, 0.651, 9.808], [2.379, 3.102, 13.569], [3.101, 1.017, 9.436], [9.21, 0.554, 8.199], [8.287, 7.394, 8.442], [0.965, 2.486, 13.014], [6.299, 2.237, 5.809], [8.869, 8.301, 5.422], [2.099, 8.362, 10.905], [10.222, 1.77, 7.73], [7.889, 4.4, 13.817], [8.6, 1.969, 12.029], [4.918, 5.65, 11.174], [7.6, 8.695, 7.709], [9.323, 3.279, 9.954], [2.43, 9.941, 7.334], [9.359, 4.066, 14.425], [6.233, 3.826, 16.06], [1.471, 6.776, 14.946], [3.984, 7.854, 18.304], [6.174, 8.844, 23.566], [4.23, 1.092, 19.428], [2.874, 9.029, 15.735], [2.676, 8.846, 23.568], [5.753, 8.182, 16.399], [7.929, 7.285, 14.813], [9.995, 7.241, 14.439], [7.96, 2.9, 17.918], [4.421, 6.441, 21.564], [0.73, 0.285, 17.526], [8.426, 0.052, 14.865], [4.419, 2.443, 23.14], [9.672, 6.405, 23.525], [0.923, 9.165, 21.755], [2.673, 3.592, 23.578], [5.888, 10.474, 19.838], [6.17, 1.15, 23.511], [1.254, 7.871, 18.1], [2.673, 10.28, 22.035], [0.915, 1.195, 21.555], [6.175, 10.281, 22.038], [4.419, 1.19, 21.554], [2.575, 10.483, 19.885], [9.674, 10.285, 22.041], [9.674, 8.848, 23.573], [9.686, 5.163, 19.45], [4.424, 9.163, 21.749], [7.923, 1.194, 21.559], [4.424, 7.697, 23.145], [1.004, 1.212, 19.341], [7.928, 6.704, 19.355], [0.92, 2.443, 23.145], [4.635, 10.04, 15.713], [6.168, 3.592, 23.568], [0.804, 6.426, 19.387], [6.305, 4.01, 18.045], [5.786, 9.122, 18.333], [7.926, 7.697, 23.145], [2.674, 2.504, 19.829], [6.171, 5.032, 22.044], [2.671, 5.032, 22.05], [2.786, 3.901, 18.435], [4.394, 5.193, 17.915], [0.923, 7.699, 23.15], [9.671, 1.152, 23.515], [4.27, 10.473, 17.682], [9.817, 8.621, 16.116], [0.182, 8.978, 13.651], [9.673, 5.035, 22.051], [7.926, 6.443, 21.563], [2.648, 7.13, 16.605], [7.489, 5.737, 17.607], [6.263, 5.134, 19.881], [7.924, 3.917, 21.758], [7.927, 9.166, 21.752], [6.565, 0.097, 16.757], [2.673, 6.404, 23.521], [3.859, 1.119, 14.683], [2.669, 1.15, 23.506], [0.922, 3.918, 21.763], [6.176, 6.401, 23.515], [7.688, 8.922, 15.947], [3.997, 6.188, 15.357], [4.418, 3.914, 21.753], [7.921, 2.446, 23.145], [9.67, 3.594, 23.577], [4.576, 6.418, 19.492], [6.172, 7.676, 19.725], [0.919, 6.446, 21.567], [7.44, 1.951, 15.97], [6.666, 1.524, 13.832], [7.859, 8.577, 18.022], [9.336, 2.86, 15.521], [9.926, 0.09, 19.887], [9.751, 4.091, 17.426], [0.885, 10.152, 15.424], [9.684, 7.631, 19.724], [2.961, 5.799, 13.522], [10.449, 3.729, 13.213], [0.908, 2.945, 18.124], [10.006, 9.172, 18.311], [4.681, 2.732, 18.318], [6.223, 5.929, 15.31], [0.555, 1.127, 13.75], [7.924, 9.915, 12.345], [6.746, 3.207, 12.586], [2.674, 5.378, 19.919], [1.552, 5.423, 17.607], [10.006, 10.3, 12.164]]}, "structure_after_r2SCAN": {"cell_angstrom": [10.5, 10.5, 29.0], "elements": "Si O O Si O O Si O O O O O O O O O O O Si Si O Si O O O O Si Si O O Si O O Si Si O Si O Si Si O O O O Si Si O O O O O O O Si Si O O O Si Si Si O O Si O O O Si O O O Si O O O O Hf O O O O Hf O O O O Hf O O O O O O Hf O Hf O O Hf O O O O Hf Hf Hf Hf Hf O Hf Hf Hf Hf O Hf Hf Hf O Hf O O O O Hf O Hf O O O O O O O O O O Hf O O Hf O Hf O O Yb O O O O Yb Gd O Gd O O Yb O Gd O O Yb O O Gd", "tags": "00100110100011011001000010011011101100100111100001101101110010010111010111121121111211222212122221221222112121112122112211122111221212221122211211111111111111111111", "positions_angstrom": [[9.808, 4.388, 6.218], [6.827, 3.411, 8.012], [9.605, 6.506, 12.352], [0.954, 9.727, 6.666], [6.502, 7.398, 5.67], [4.982, 6.762, 10.029], [2.944, 4.491, 9.386], [2.878, 5.903, 8.574], [8.564, 7.392, 10.015], [0.759, 0.532, 5.68], [5.803, 4.938, 6.222], [9.678, 7.114, 7.674], [5.723, 9.227, 13.891], [3.71, 1.393, 11.958], [9.866, 4.404, 7.833], [2.967, 8.285, 9.462], [5.118, 5.86, 12.695], [4.779, 7.23, 7.507], [6.358, 0.833, 6.654], [8.367, 2.009, 10.462], [8.28, 4.0, 5.824], [10.03, 7.358, 6.11], [0.396, 3.266, 5.726], [7.738, 0.859, 7.552], [5.993, 4.482, 10.595], [0.888, 8.255, 5.984], [6.811, 3.658, 6.416], [9.901, 6.868, 10.843], [2.081, 9.896, 11.287], [4.859, 0.7, 7.37], [10.432, 4.182, 9.31], [2.581, 7.242, 11.93], [4.614, 3.354, 13.413], [3.263, 0.778, 7.804], [5.871, 3.446, 9.315], [3.421, 4.818, 10.935], [3.914, 7.117, 8.85], [10.159, 9.804, 7.688], [3.649, 2.078, 13.481], [6.037, 6.415, 6.865], [4.265, 3.652, 8.831], [9.611, 5.054, 15.184], [6.708, 2.235, 10.148], [1.523, 3.729, 9.273], [6.79, -0.272, 13.213], [0.844, 1.93, 6.53], [7.196, 6.24, 8.024], [6.655, 10.052, 5.673], [10.175, 5.834, 5.544], [1.221, 1.847, 11.313], [10.498, 5.563, 10.106], [2.39, 1.992, 7.093], [0.445, 8.118, 10.598], [2.542, 0.903, 10.949], [7.415, 8.677, 6.067], [8.99, 0.622, 9.796], [2.192, 2.918, 13.529], [3.098, 0.984, 9.415], [9.21, 0.554, 8.199], [8.287, 7.394, 8.442], [0.812, 2.317, 12.874], [6.299, 2.237, 5.809], [8.869, 8.301, 5.422], [2.076, 8.307, 10.879], [10.222, 1.77, 7.73], [7.703, 4.191, 13.567], [8.438, 1.857, 12.024], [4.897, 5.624, 11.161], [7.6, 8.695, 7.709], [9.307, 3.217, 9.96], [2.43, 9.941, 7.334], [9.168, 3.856, 14.19], [6.08, 3.488, 15.766], [1.273, 6.498, 14.761], [3.81, 7.447, 18.003], [5.993, 8.431, 23.229], [4.051, 0.699, 19.12], [2.737, 8.679, 15.48], [2.494, 8.434, 23.231], [5.583, 7.904, 16.065], [7.766, 7.036, 14.524], [9.848, 7.012, 14.304], [7.737, 2.475, 17.592], [4.239, 6.029, 21.226], [0.596, -0.062, 17.279], [8.132, -0.307, 14.241], [4.237, 2.031, 22.802], [9.491, 5.992, 23.187], [0.741, 8.753, 21.417], [2.491, 3.179, 23.24], [5.708, 10.062, 19.522], [5.988, 0.738, 23.173], [1.06, 7.532, 17.827], [2.491, 9.868, 21.697], [0.733, 0.783, 21.218], [5.993, 9.869, 21.7], [4.237, 0.778, 21.217], [2.397, 10.112, 19.561], [9.492, 9.873, 21.703], [9.493, 8.436, 23.235], [9.526, 4.765, 19.233], [4.242, 8.751, 21.411], [7.741, 0.782, 21.221], [4.243, 7.285, 22.807], [0.818, 0.865, 19.061], [7.767, 6.298, 19.086], [0.738, 2.031, 22.807], [4.446, 9.708, 15.442], [5.986, 3.18, 23.23], [0.627, 6.048, 19.092], [6.108, 3.617, 17.749], [5.636, 8.715, 18.043], [7.744, 7.285, 22.808], [2.506, 2.123, 19.49], [5.989, 4.619, 21.706], [2.49, 4.62, 21.713], [2.591, 3.512, 18.111], [4.228, 4.783, 17.619], [0.742, 7.287, 22.812], [9.489, 0.74, 23.178], [4.149, 10.076, 17.399], [9.597, 8.462, 15.826], [0.044, 8.732, 13.464], [9.491, 4.622, 21.714], [7.744, 6.031, 21.225], [2.47, 6.81, 16.425], [7.462, 5.257, 17.382], [6.064, 4.725, 19.561], [7.742, 3.505, 21.42], [7.745, 8.754, 21.415], [6.406, -0.19, 16.328], [2.491, 5.992, 23.184], [3.585, 0.902, 14.598], [2.487, 0.738, 23.168], [0.74, 3.506, 21.425], [5.994, 5.989, 23.178], [7.496, 8.666, 15.605], [3.791, 5.887, 15.177], [4.236, 3.502, 21.415], [7.739, 2.033, 22.807], [9.488, 3.182, 23.24], [4.399, 6.0, 19.185], [5.996, 7.251, 19.375], [0.737, 6.034, 21.23], [7.237, 1.661, 15.618], [6.246, 1.243, 13.546], [7.66, 8.236, 17.668], [9.117, 2.596, 15.218], [9.734, -0.27, 19.572], [9.465, 3.757, 17.195], [0.882, 9.918, 15.181], [9.497, 7.237, 19.373], [2.749, 5.521, 13.365], [10.312, 3.582, 13.014], [0.682, 2.619, 17.86], [9.804, 8.827, 18.014], [4.516, 2.328, 18.007], [6.016, 5.62, 14.935], [0.364, 0.952, 13.57], [7.4, 9.81, 11.814], [6.47, 3.001, 12.447], [2.499, 4.974, 19.599], [1.396, 5.088, 17.334], [9.549, 10.116, 12.199]]}, "run_times": ["melt and quench of 2 cells with the learned potential PET-MAD, 64 runs (164 atoms): 2,868 to 4,470 s each on 4 vCPUs (AMD EPYC, Intel Xeon).", "r²SCAN relaxation in VASP, 128 runs (164 atoms): 917 to 5,126 s each on 16 vCPUs (AMD EPYC, Intel Xeon).", "HSE06 single point in VASP, 4 runs (164 atoms): 1,371 to 2,022 s each on 16 vCPUs (AMD EPYC, Intel Xeon)."]}